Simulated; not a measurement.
{"formula": "CsLi2Cd2Cl7", "space_group": "I4/mmm", "property": "relaxed structure and formation energy", "method": {"name": "r²SCAN+rVV10", "program": "dft"}, "notes": ["A learned potential took the relaxation's first steps, and DFT finished it. No distortion of lower symmetry was looked for, except any that an order of spins or orbitals brings, so the crystal may be unstable against one.", "The hull is built from a list of measured and predicted phases of these elements, in the same method. Most of those were relaxed by a learned potential and then loosely by DFT, which in a few left the potential's cell as it was.", "A label such as Cl1 counts that element's sites, in the structure's order.", "The formation energy is relative to bcc Cs, bcc Li, hcp Cd and Cl₂ molecules.", "Our list of phases has no other structure of this formula, so none was compared.", "The gap of a halide in r²SCAN+rVV10 is typically 25 to 35% too narrow, by our tests."], "values": {"formation_energy_eV_per_atom": -1.827, "energy_above_hull_meV_per_atom": 16, "cohesive_energy_eV_per_atom": 3.15, "band_gap_eV": 3.21, "gap_is_direct": false, "least_direct_gap_eV": 3.61, "density_g_per_cm3": 3.62, "volume_Å3_per_atom": 23.67, "magnetic_order": "none", "dimensions_of_bonding": 3, "is_polar": false, "nearest_neighbours_Å": {"Li–Cl": 2.56, "Cd–Cl": 2.57, "Cs–Cl": 3.7}, "neighbours": {"Cs": "12 Cl at 3.70 Å [CsCl₁₂ cuboctahedron]", "Li": "6 Cl (2 at 2.56 and 4 at 2.62 Å) [LiCl₆ octahedron]", "Cd": "6 Cl (1 at 2.57, 1 at 2.58 and 4 at 2.62 Å) [CdCl₆ octahedron]", "Cl1": "2 Cd at 2.58 Å (180° apart) and 4 Cs at 3.70 Å", "Cl2": "1 Cd at 2.57 Å and 4 Li at 2.62 Å", "Cl3": "1 Li at 2.56 Å, 2 Cd at 2.62 Å and 2 Cs at 3.70 Å"}, "shortest_distances_of_other_pairs_Å": {"Li–Cd": 3.69, "Li–Li": 3.7}, "lowest_mixture_of_other_formulas": [{"formula": "CsCdCl3", "space_group": "P6_3/mmc", "share_of_atoms": 0.417, "formation_energy_eV_per_atom": -1.864, "structure_is_from": "the Materials Project"}, {"formula": "LiCl", "space_group": "Fm-3m", "share_of_atoms": 0.333, "formation_energy_eV_per_atom": -2.126, "structure_is_from": "the Materials Project"}, {"formula": "CdCl2", "space_group": "R-3m", "share_of_atoms": 0.25, "formation_energy_eV_per_atom": -1.429, "structure_is_from": "the Materials Project"}], "energy_above_that_mixture_meV_per_atom": 16}, "structure": {"cell": {"a": 5.235, "c": 20.722}, "sites": [["Cs", "2a", 0, 0, 0], ["Li", "4d", 0, 0.5, 0.25], ["Cd", "4e", 0, 0, 0.3754], ["Cl", "2b", 0, 0, 0.5], ["Cl", "4e", 0, 0, 0.2514], ["Cl", "8g", 0, 0.5, 0.1264]], "relaxed_in": "r²SCAN+rVV10", "before_relaxation": {"source": "a calculated one from the Alexandria database", "space_group": "I4/mmm", "cell": {"a": 5.34, "c": 21.14}, "sites": [["Cs", "2a", 0, 0, 0], ["Li", "4d", 0, 0.5, 0.25], ["Cd", "4e", 0, 0, 0.3759], ["Cl", "2b", 0, 0, 0.5], ["Cl", "4e", 0, 0, 0.2538], ["Cl", "8g", 0, 0.5, 0.1274]]}}, "notes_on_the_results": {"notes": ["Through its 6 Cl, Li shares edges with 4 Li and 4 Cd, and corners with 4 Li (Li–Cl–Li 179°). Through its 6 Cl, Cd shares edges with 4 Li, and corners with 5 Cd (Cd–Cl–Cd 178 to 180°). That count leaves out Cs.", "No moments survive from a start with parallel spins.", "The band gap is indirect, from the zone-boundary point k = (0.5, 0.5, 0) to Γ. The least direct gap lies at Γ. Here k is in the reciprocal axes of the conventional cell."], "on_the_method": {"known_error": "On compounds with a large volume per atom in our tests, it missed measured formation enthalpies by 0.06 eV per atom and volumes by 1.7% on average. Its competing phases and elements may have used any of our builds. Put on one zero, their energies agreed within 0.13 meV per atom in nine of ten, but about one magnetic run in fifty ended in another state."}}, "run_times": {"relaxation_and_ground_state": ["The learned potential PET-MAD, first guess at the structure, which DFT may not use (12 atoms): 8 s on 4 vCPUs (AMD EPYC).", "r²SCAN+rVV10 single point, 2 runs (12 atoms): 11 s (147 k-points) and 21 s (36 k-points, spin-polarised) on 4 vCPUs (Intel Xeon).", "r²SCAN+rVV10 relaxation (12 atoms, 36 k-points, 5 steps): 14 s on 4 vCPUs (Intel Xeon).", "r²SCAN+rVV10 single point with band energies (12 atoms, 36 k-points, bands at 50 k-points): 9 s on 16 vCPUs (Intel Xeon).", "r²SCAN+rVV10 single point with band energies (12 atoms, 36 k-points, bands at 15 k-points): 11 s on 4 vCPUs (Intel Xeon).", "Together these used 6.7 vCPU-minutes."]}}